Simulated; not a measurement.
{"formula": "SnS", "space_group": "Pnma", "property": "relaxed structure and ground state", "method": {"name": "revPBE+D3", "program": "dft", "in_general": "The crystal is relaxed with density functional theory in a plane-wave PAW code, using revPBE+D3, with spin. That is revPBE, a GGA functional, with the D3(BJ) correction for dispersion forces. DFT starts from a learned potential's guess (PET-MAD or PET-OMat) where that lies near the starting structure, and from the starting structure too where the guess goes far. A few collinear magnetic orders are tried wherever a moment survives, and the relaxation keeps the starting symmetry unless such an order lowers it. All this is at 0 K, for perfectly ordered crystals, without zero-point energy, spin–orbit coupling or a Hubbard U."}, "values": {"volume_Å3_per_atom": 23.15, "density_g_per_cm3": 5.41, "formation_energy_eV_per_atom": -0.551, "band_gap_eV": 0.56, "least_direct_gap_eV": 0.68, "magnetic_order": "none"}, "structure": {"cell": {"a": 11.063, "b": 3.986, "c": 4.2}, "sites": [["Sn", "4c", 0.1172, 0.25, 0.102], ["S", "4c", 0.3534, 0.25, 0.0234]], "relaxed_in": "revPBE+D3", "starting_structure": "a measured one from the Crystallography Open Database", "before_relaxation": {"space_group": "Pnma", "cell": {"a": 11.2, "b": 3.987, "c": 4.334}, "sites": [["Sn", "4c", 0.1194, 0.25, 0.1198], ["S", "4c", 0.3508, 0.25, 0.0207]]}}, "measured": ["Measured at an unlisted temperature: a = 11.200 Å, b = 3.987 Å and c = 4.334 Å (Zeitschrift für Kristallographie 148, 295, 1978; COD 8104281). The relaxed volume is 4.3% smaller. In the measured cell, the relaxed fractional coordinates put every atom within 0.09 Å of its measured place."], "notes_on_the_results": {"notes": ["Relaxed SnS: space group Pnma, 8 atoms in the primitive cell, 23.15 Å³ per atom, 5.41 g/cm³", "Neighbours: Sn has 6 S (3 at 2.63 to 2.69 and 3 at 3.16 to 3.32 Å) and 2 Sn at 3.38 Å [1 more S at 3.93 Å]. S has 6 Sn (3 at 2.63 to 2.69 and 3 at 3.16 to 3.32 Å).", "The strongest bonds, judged by their lengths, form layers, and the shortest contact between those is Sn–S at 3.32 Å.", "Formation energy: −0.551 eV per atom, from white Sn (space group I4_1/amd; revPBE+D3 puts this form 96 meV per atom lower than grey Sn) and orthorhombic S₈ (space group Fddd).", "Magnetism: no moments survive from a start with parallel spins.", "Band gap (revPBE+D3): 0.56 eV, indirect, from a point near k = (0, 0, 0.43) to a point near k = (0, 0.31, 0). The least direct gap is 0.68 eV, at a point near k = (0, 0.31, 0). Here k is in the reciprocal axes of the conventional cell."]}, "run_times": {"this_calculation": ["revPBE+D3 single point (8 atoms, 50 k-points, spin-polarised): 11 s on 4 vCPUs (Intel Xeon).", "revPBE+D3 relaxation, 3 runs (8 atoms): from 37 s (50 k-points, 12 steps) to 85 s (200 k-points, 9 steps) on 4 vCPUs (AMD EPYC), summing to 2.9 min.", "revPBE+D3 single point with band energies, 3 runs (8 atoms, 120 k-points): from 9 s (bands at 16 k-points) to 18 s (bands at 145 k-points) on 4 vCPUs (AMD EPYC), summing to 37 s.", "s-dftd3, D3 dispersion energies at several volumes (8 atoms): 1 s on 4 vCPUs (Intel Xeon).", "Together these used 15 vCPU-minutes."]}}